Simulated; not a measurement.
{"formula": "Li2SO4·H2O", "space_group": "P2_1", "property": "relaxed structure and ground state", "method": {"name": "r²SCAN+D3", "program": "dft", "in_general": "The crystal is relaxed with density functional theory in a plane-wave PAW code, using r²SCAN+D3, with spin. That is r²SCAN, a meta-GGA functional, with the D3(BJ) correction for dispersion forces. DFT starts from a learned potential's guess (PET-MAD or PET-OMat) where that lies near the starting structure, and from the starting structure too where the guess goes far. A few collinear magnetic orders are tried wherever a moment survives, and the relaxation keeps the starting symmetry unless such an order lowers it. All this is at 0 K, for perfectly ordered crystals, without zero-point energy, spin–orbit coupling or a Hubbard U. D3 adds an attraction between pairs of atoms, whose strength goes by their elements and their numbers of neighbours. It is used with Becke–Johnson damping and without its three-body term. D4 has one, but its pair terms differ too, since they depend on charges and have other fitted numbers. In the binding between layers, chains or molecules, that difference outweighed the triples in about half of 38 crystals that we compared. For some elements the pairs' strength can change abruptly with the number of neighbours, which put steps of up to 75 meV per atom in the energies of their measured crystals as we scaled the cells. Such steps turned up with Cr, Mn, Fe, Co, Ni, Ge, Mo, Tc, Ru, Pd, In, Sn, W, Re, Tl and Pb, though seldom with some of them."}, "structure": {"cell": {"a": 5.399, "b": 4.76, "c": 8.044, "beta": 106.88}, "sites": [["Li", "2a", 0.057, 0, 0.3953], ["Li", "2a", 0.1955, 0.5066, 0.009], ["H", "2a", 0.4761, 0.933, 0.3125], ["H", "2a", 0.5008, 0.6669, 0.5438], ["S", "2a", 0.2144, 0.0066, 0.7931], ["O", "2a", 0.057, 0.1177, 0.6229], ["O", "2a", 0.114, 0.1229, 0.9319], ["O", "2a", 0.1878, 0.6962, 0.7911], ["O", "2a", 0.4147, 0.9907, 0.4092], ["O", "2a", 0.486, 0.0883, 0.8229]], "relaxed_in": "r²SCAN+D3", "starting_structure": "a measured one from the Crystallography Open Database", "before_relaxation": {"space_group": "P2_1", "cell": {"a": 5.454, "b": 4.857, "c": 8.173, "beta": 107.37}, "sites": [["Li", "2a", 0.0609, 0, 0.3943], ["Li", "2a", 0.1967, 0.5103, 0.0062], ["H", "2a", 0.4673, 0.9042, 0.3082], ["H", "2a", 0.4955, 0.643, 0.5634], ["S", "2a", 0.2076, 0.0134, 0.7922], ["O", "2a", 0.0662, 0.1273, 0.6217], ["O", "2a", 0.1003, 0.1364, 0.9217], ["O", "2a", 0.169, 0.7148, 0.7896], ["O", "2a", 0.4127, 0.9854, 0.397], ["O", "2a", 0.478, 0.0844, 0.8297]]}}, "values": {"volume_Å3_per_atom": 9.89, "density_g_per_cm3": 2.15, "formation_energy_eV_per_atom": -1.774, "band_gap_eV": 6.61, "least_direct_gap_eV": 6.63, "magnetic_order": "none"}, "measured": ["Measured at an unlisted temperature: a = 5.454 Å, b = 4.857 Å, c = 8.173 Å and β = 107.37° (Smith et al., The Journal of Chemical Physics, 1968; COD 1008190). The relaxed volume is 4.3% smaller. In the measured cell, the relaxed fractional coordinates put every atom but H within 0.12 Å of its measured place, and every H within 0.23 Å. A measured place of H is often rough, above all where it was found with X-rays, which hardly see H and put it too near the atom that it is bonded to."], "notes_on_the_results": {"notes": ["Relaxed Li₂SO₄·H₂O: space group P2_1, 20 atoms in the primitive cell, 9.89 Å³ per atom, 2.15 g/cm³", "Neighbours: Li1 and Li2 have 4 O at 1.89 to 1.96 Å [LiO₄ tetrahedron, angles 102 to 121°]. H1 has 1 O at 0.97 Å, and faces 1 O at 2.01 Å (O–H···O 141°). H2 has 1 O at 0.98 Å, and faces 1 O at 1.86 Å (O–H···O 161°). S has 4 O (1 at 1.47 and 3 at 1.48 Å). O1, O2 and O3 have 1 S at 1.48 Å and 2 Li at 1.91 to 1.96 Å. O4 has 2 H at 0.97 and 0.98 Å (109° apart) and 1 Li at 1.90 Å. O5 has 1 S at 1.47 Å and 1 Li at 1.89 Å. The shortest Li–Li distance is 3.08 Å.", "Formation energy: −1.774 eV per atom, from bcc Li (space group Im-3m), H₂ molecules, orthorhombic S₈ (space group Fddd) and O₂ molecules.", "Magnetism: no moments survive from a start with parallel spins.", "Band gap (r²SCAN+D3): 6.61 eV, indirect, from a point near k = (0, 0.41, 0) to Γ. The least direct gap is 6.63 eV, at Γ. Here k is in the reciprocal axes of the conventional cell."]}, "run_times": {"this_calculation": ["r²SCAN+D3 single point (20 atoms, 48 k-points, spin-polarised): 29 s on 4 vCPUs (AMD EPYC).", "r²SCAN+D3 single point (20 atoms, 192 k-points): 9 s on 16 vCPUs (AMD EPYC).", "r²SCAN+D3 relaxation (20 atoms, 48 k-points, 12 steps): 32 s on 16 vCPUs (AMD EPYC).", "r²SCAN+D3 single point with band energies (20 atoms, 48 k-points, bands at 120 k-points): 13 s on 16 vCPUs (Intel Xeon).", "r²SCAN+D3 single point with band energies (20 atoms, 48 k-points, bands at 28 k-points): 12 s on 4 vCPUs (AMD EPYC).", "s-dftd3, D3 dispersion energies at several volumes (20 atoms): 1 s on 4 vCPUs (AMD EPYC).", "Together these used 17 vCPU-minutes."]}}